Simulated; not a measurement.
{"step": "Ge–H + H′₂ → Ge–H′ + HH′", "site": "a dangling bond on Ge, backed by three Ge", "place": "0.7 Å into the Ge from interface 2, the lower (001) face of Ge under HfO₂", "stack": "HfO₂ on Ge(001)", "series": ["a molecule that takes the H off one passivated site (at H107, a dangling bond on Ge, backed by three Ge) in a stack of HfO₂ on Ge(001), by the molecule", "the step X–H + H′₂ → X–H′ + HH′ (X is the site's own atom), at the dangling bonds in a stack of HfO₂ on Ge(001)"], "model": "The clean cell has 215 atoms and is 11.4 × 11.4 Å in the plane. It repeats 15 Å of Ge and 13 Å of amorphous HfO₂, with no vacuum. The cell is a periodic stack of 15 Å of Ge(001), at its own r²SCAN lattice in the plane, and 13 Å of amorphous HfO₂, of about 10.0 g/cm³. The channel's two faces have 24 Ge–O and 4 Ge–H bonds, and 2 Ge–Ge between their own atoms. The film has just enough oxygen to close every shell. The learned potentials NEP89 and PET-MAD melted the film and cooled it over about 160 ps, with restraints that kept the faces' chosen bonds, the layers and a small dipole, and kept it from crystallising. It was chosen from several such quenches for a clean gap and a weak field in the channel, in r²SCAN. r²SCAN made and undid 12 defects in it, to let it settle, and relaxed its atoms and its period. A real interface has many local structures, and this is only one model.", "method": "Plane-wave PAW DFT in our DFT code, with waves that fade out about a cutoff of 510 eV and end at 561, the one k-point (¼, ¼, ¼) and 0.01 eV of Gaussian smearing. A model of springs sketched routes for this step, with its possible partners and the sides from which they meet. A learned potential followed those, and proposed 3 routes. The meta-GGA r²SCAN took a single point at each one's top, and relaxed the ends of the lowest 2, with all atoms free in a fixed lattice. It ran a climbing-image nudged elastic band of five inner images on 2 of them, and the one with about the lowest top is given, with a preference for the named bonds and for low ends. The screened hybrid HSE06 then relaxed that route's ends and band again. The values in the double range-separated hybrid HISS are single points on HSE06's structures. The values in r²SCAN+rVV10 and the GGA RPBE are single points on r²SCAN's structures. The periodic images of each stage's fitted dipole are removed by this study's own model of layered dielectrics. Every functional's start, top and end were solved with a search for lower electronic states. This is one step at one site of one model, and another mechanism can be lower. The energies have no vibrations, tunnelling or temperature.", "known_errors": "Against 10 measured activation energies of H₂'s reaction with dangling bonds and of the H's loss, with zero-point terms, HSE06 was 0.35 eV off on average (16% of their size). That missed our marks, but beat predicting no change between like cases. The others' mean misses were: HISS 0.36 eV (17%), r²SCAN 0.39 eV (18%). At the Si and Ge of a channel, its barriers counted from H₂ in the gas were on average 0.33 eV too low (21%), and its energies to free an H atom 0.48 eV too high (18%). Some of the measured barriers count from H₂ dissolved in the oxide, which could move that first error by 0.1 eV (6%) either way. Those are all in Si, SiGe, SiC or SiO₂, and no other material's, passivant's or step's energy was checked. In 162 cases drawn at random, a wider search from another seed found a top over 0.1 eV lower in r²SCAN for 11, by up to 1.05 eV (65% of its barrier). In 124 cases, VASP's r²SCAN barrier on the same structures differed by 0.01 eV on average (0.9%).", "notes": ["In HSE06 and r²SCAN the program warned that an end may lie above its minimum, which would make the barrier from it too low.", "In HSE06 the path passes a well of at least 1.47 eV, so it is more than one step, and only one of its tops was climbed.", "In HSE06 the path dips at least 0.66 eV under its start on that side of the top, so the barrier from that dip is higher.", "In r²SCAN the path passes a well of at least 0.57 eV, so it is more than one step, and only one of its tops was climbed.", "In r²SCAN the path dips at least 0.57 eV under its start on that side of the top, so the barrier from that dip is higher."], "conventions": "The reaction energy is the end's less the start's. Each is this route's own local minimum, with the reactants or the products side by side, and their lowest form can lie well under it. Atoms keep their numbers in the clean stack, but for added ones and the site's own H, which follow those, and z runs across the layers. Each near atom is given in one periodic image, so a bond may cross the cell's edge. An IAO charge is an atom's charge in our DFT code's intrinsic atomic orbitals.", "bonds_in_HSE06": {"broken": ["Ge5–H216", "H217–H218"], "formed": ["Ge5–H217", "H216–H218"]}, "barrier_eV": {"HSE06": 1.24, "HISS": 1.44, "r²SCAN": 1.19, "r²SCAN+rVV10": 1.18, "RPBE": 1.1}, "reverse_barrier_eV": {"HSE06": 1.25, "HISS": 1.44, "r²SCAN": 1.2, "r²SCAN+rVV10": 1.18, "RPBE": 1.1}, "reaction_energy_eV": {"HSE06": 0.0, "HISS": 0.0, "r²SCAN": 0.0, "r²SCAN+rVV10": 0.0, "RPBE": 0.0}, "eV over the neutral passivated site alone and H₂ in the gas": {"start": {"HSE06": 0.11, "HISS": 0.07, "r²SCAN": 0.03, "r²SCAN+rVV10": -0.08, "RPBE": 0.34}, "top": {"HSE06": 1.35, "HISS": 1.51, "r²SCAN": 1.23, "r²SCAN+rVV10": 1.1, "RPBE": 1.44}, "end": {"HSE06": 0.11, "HISS": 0.07, "r²SCAN": 0.03, "r²SCAN+rVV10": -0.08, "RPBE": 0.34}}, "agreement_of_the_functionals": {"spread_of_the_barrier": "0.34 eV, or 27% of HSE06's barrier", "all_give_the_reaction_energy_one_sign": true}, "paths": {"HSE06": {"distance_along_it_angstrom": [0.0, 1.4, 2.85, 3.82, 5.31, 6.92, 9.32], "uncorrected_energy_eV": [0.0, 0.8, -0.64, -0.66, -0.49, 1.26, 0.0], "lengths_angstrom": {"Ge5–H216": [1.54, 1.81, 2.8, 2.8, 3.01, 3.13, 3.28], "Ge5–H217": [3.51, 3.34, 3.32, 2.96, 2.49, 1.72, 1.54], "H216–H218": [2.6, 2.52, 2.35, 2.46, 1.92, 0.89, 0.75], "H217–H218": [0.75, 0.75, 0.75, 0.75, 0.75, 1.09, 2.81]}}, "r²SCAN": {"distance_along_it_angstrom": [0.0, 1.71, 2.91, 3.98, 5.4, 7.33, 9.65], "uncorrected_energy_eV": [0.0, -0.15, -0.55, -0.57, -0.5, 1.21, 0.0], "lengths_angstrom": {"Ge5–H216": [1.54, 2.26, 2.81, 2.79, 2.94, 3.15, 3.29], "Ge5–H217": [3.54, 3.38, 3.33, 2.91, 2.66, 1.71, 1.54], "H216–H218": [2.61, 2.59, 2.36, 2.62, 2.05, 0.88, 0.74], "H217–H218": [0.75, 0.74, 0.75, 0.74, 0.75, 1.09, 2.83]}}}, "hydrogen's_vibrations_in_r²SCAN": {"moving_atoms_with_all_others_held": ["H216", "H217", "H218"], "harmonic_modes_per_cm": {"start": [143, 269, 297, 334, 408, 560, 564, 2019, 4321], "top": ["1197i", 239, 682, 867, 1065, 1095, 1226, 1320, 2445], "end": [206, 281, 294, 339, 400, 560, 563, 2018, 4352]}, "zero_point_energy_to_add_eV": {"barrier": {"H": 0.002, "D": 0.001}, "reverse_barrier": {"H": -0.005, "D": -0.003}, "reaction_energy": {"H": 0.006, "D": 0.004}}}, "rates": {"about": "Estimates as (kT/h) exp(−barrier/kT), with any zero-point term above, and with no entropy or tunnelling. They are for atoms that already lie as at that end, so the supply of a reactant isn't in them. A barrier under 0.15 eV has none, nor has a path with no top between its ends, or an end that is held or that lies over a dip. The isotope ratio is from the harmonic partition functions of the modes above. An error of 0.1 eV is a factor of 18 at 125 °C, and of 6 at 400 °C.", "reverse at 125 °C": {"log10_per_second": {"HSE06": -2.8, "HISS": -5.2, "r²SCAN": -2.2, "r²SCAN+rVV10": -2.0, "RPBE": -0.9}, "spread_in_decades": 4.3, "rate_over_that_with_D_for_every_moving_H": 2.2}, "reverse at 400 °C": {"log10_per_second": {"HSE06": 3.8, "HISS": 2.4, "r²SCAN": 4.2, "r²SCAN+rVV10": 4.3, "RPBE": 4.9}, "spread_in_decades": 2.5, "rate_over_that_with_D_for_every_moving_H": 2.1}}, "electrons_in_HSE06": {"gap of Ge, eV": 0.67, "start": {"iao_charges": {"H216": -0.03, "H217": 0.06, "H218": -0.06, "Ge5": 0.06}}, "top": {"iao_charges": {"H216": 0.19, "H217": 0.07, "H218": -0.06, "Ge5": -0.12}, "localised orbitals over the valence edge of Ge": [{"eV": -0.71, "spin": "both", "filling": 1.0, "largest_shares": {"Ge5": 0.12, "H218": 0.09, "H217": 0.08, "O121": 0.06}}]}, "end": {"iao_charges": {"H216": -0.02, "H217": -0.03, "H218": 0.02, "Ge5": 0.06}}}, "ends_in_HSE06": {"start": [{"atom": "H216", "bonds_angstrom": {"Ge5": 1.539}}, {"atom": "H217", "bonds_angstrom": {"H218": 0.747}}, {"atom": "H218", "bonds_angstrom": {"H217": 0.747}}, {"atom": "Ge5", "bonds_angstrom": {"H216": 1.539, "Ge10": 2.436, "Ge13": 2.444, "Ge4": 2.526}, "bond_angles_degrees": [104.9, 106.2, 107.0, 111.8, 112.6, 113.7]}], "end": [{"atom": "H216", "bonds_angstrom": {"H218": 0.746}}, {"atom": "H217", "bonds_angstrom": {"Ge5": 1.539}}, {"atom": "H218", "bonds_angstrom": {"H216": 0.746}}, {"atom": "Ge5", "bonds_angstrom": {"H217": 1.539, "Ge10": 2.435, "Ge13": 2.443, "Ge4": 2.527}, "bond_angles_degrees": [104.9, 106.2, 107.0, 111.9, 112.5, 113.7]}]}, "near_atoms_in_HSE06_angstrom": {"start": {"H218": [0.65, -0.84, 0.97], "H216": [0.17, 1.68, 0.57], "H217": [0.26, -1.02, 0.36], "O121": [1.46, 0.81, -1.71], "O141": [-0.32, -1.7, -1.85], "Ge5": [-0.29, 2.04, 2.0], "O206": [-2.22, 0.61, -1.56], "O104": [-2.0, -2.21, 0.75], "O108": [3.25, -0.22, 0.52], "Hf123": [1.48, -0.99, -2.74], "Ge2": [-2.72, -1.18, 1.91], "Ge10": [-1.19, 0.15, 3.25], "Hf199": [2.99, 1.6, -0.81], "Hf182": [-1.67, -3.29, -0.92], "Hf129": [-1.47, 2.42, -2.5], "O154": [2.68, -2.25, -1.59], "Ge6": [3.37, -1.24, 1.98], "O111": [-0.46, 3.94, -1.68], "O109": [-0.09, -4.33, 0.17], "Ge15": [1.69, -2.78, 3.03], "Ge13": [1.55, 2.89, 3.36], "Ge4": [-2.1, 3.81, 2.01], "O110": [3.3, 3.33, 0.46]}, "top, those over 0.1 Å from the start": {"H218": [0.0, 0.0, 0.0], "H216": [0.53, 0.31, -0.64], "H217": [0.03, 0.93, 0.56], "O121": [1.37, 0.77, -1.62], "Ge5": [-0.23, 1.99, 1.88], "O104": [-1.91, -2.17, 0.77], "Hf199": [2.99, 1.71, -0.83], "O111": [-0.36, 3.93, -1.81]}, "end, those over 0.1 Å from the start": {"H218": [0.17, -1.13, 0.71], "H216": [0.81, -0.76, 0.72], "H217": [0.17, 1.68, 0.57]}}, "other_routes_in_r²SCAN": ["Its top lies 0.01 eV over the given one's."], "run_times": ["r²SCAN relaxation in our DFT code (215 atoms): 202 s on 16 vCPUs (AMD EPYC).", "r²SCAN single point with a search for lower states in our DFT code, 4 runs (215 to 217 atoms): 192 to 386 s each on 32 vCPUs (AMD EPYC, Intel Xeon).", "sketches of the reaction's routes from a model of springs: 3 s on 2 vCPUs (AMD EPYC).", "searches for saddles and their ends with a learned potential, and not DFT (217 atoms): 47 s on one shared H100.", "r²SCAN single point in our DFT code, 3 runs (217 atoms): 95 to 164 s each on 16 vCPUs (Intel Xeon).", "r²SCAN relaxation of a reaction's end in our DFT code, 6 runs (217 atoms): 151 to 401 s each on 16 vCPUs (AMD EPYC, Intel Xeon, Intel Xeon 6975P-C).", "r²SCAN elastic band in our DFT code, 2 runs (217 atoms): 1,240 to 2,424 s each on 32 vCPUs (AMD EPYC, Intel Xeon).", "HSE06 relaxation in our DFT code (215 atoms): 27 s on one H200.", "HSE06 single point with a search for lower states in our DFT code (215 atoms): 64 s on one H200.", "HSE06 relaxation of a reaction's end in our DFT code, 2 runs (217 atoms): 510 to 755 s each on 32 vCPUs (AMD EPYC, Intel Xeon).", "HSE06 elastic band in our DFT code (217 atoms): 235 s on one H100.", "HSE06 single point with a search for lower states in our DFT code, 3 runs (217 atoms): 67 to 69 s each on one H100.", "HISS single point with a search for lower states in our DFT code, 3 runs (217 atoms): 84 to 85 s each on one H100.", "HISS single point with a search for lower states in our DFT code (215 atoms): 97 s on one H200.", "RPBE single point with a search for lower states in our DFT code, 4 runs (215 to 217 atoms): 125 to 369 s each on 32 vCPUs (AMD EPYC, Intel Xeon).", "r²SCAN+rVV10 single point with a search for lower states in our DFT code, 4 runs (215 to 217 atoms): 115 to 372 s each on 32 vCPUs (AMD EPYC, Intel Xeon).", "r²SCAN displacements of hydrogen in our DFT code, 3 runs (217 atoms): 1,678 to 3,114 s each on 16 vCPUs (Intel Xeon, Intel Xeon Platinum 8259CL, Intel Xeon Platinum 8488C)."]}